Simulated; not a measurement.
{"formula": "BaNb2O4", "space_group": "Pbcm", "property": "point defect", "of": {"defect": "N on O's site", "site": ["O", "8e", 0.0127, 0.1513, 0.5045]}, "method": {"name": "r²SCAN supercell at one k-point, searched from several starting structures in PBEsol, corrected for its size, and set against HSE06's band edges", "program": "VASP 6.6.1, with our DFT code for the band edges and the permittivity, and pydefect 0.10.1 for the correction", "known_error": "Twenty-four acceptors' levels were 0.26 eV from measured ones on average, and mostly too deep; formation energies were 0.5 eV off for Schottky and Frenkel pairs, nearly all in halides, and a like calculation of neutral oxygen vacancies was 0.8 eV off."}, "notes": ["Only the nearest neighbours are listed, so longer bonds may be left out."], "caution": "Some of these results are doubtful; see the notes after them.", "values": {"host_band_gap_eV": 1.46, "stable_charges": [0, -1], "transition_levels": [{"charges": "0/-1", "above_valence_band_eV": 0.04, "below_conduction_band_eV": 1.42, "kind": "shallow acceptor"}], "formation_energy_with_fermi_level_at_valence_band_top_eV": {"0": 1.31, "-1": 1.35}, "formation_energy_with_fermi_level_in_mid_gap_eV": 0.62, "growth_for_these_energies": {"favours_the_defect": "most", "chemical_potentials_from_elements_at_0_K_eV": {"N": -2.17, "O": -4.15}, "in_equilibrium_with": ["the phases into which the crystal would decompose, in its place", "solid Ba₂Nb₅O₉ from the Materials Project", "solid BaNbO₃ from the Materials Project", "solid NbN from the Materials Project"]}}, "structure": {"cell": {"a": 5.12, "b": 13.248, "c": 5.907}, "sites": [["Ba", "4d", 0.2085, 0.0038, 0.25], ["Nb", "4c", 0.3481, 0.25, 0], ["Nb", "4d", 0.1533, 0.748, 0.25], ["O", "4d", 0.4815, 0.6519, 0.25], ["O", "4d", 0.4882, 0.8451, 0.25], ["O", "8e", 0.0127, 0.1513, 0.5045]], "relaxed_in": "r²SCAN", "starting_structure": "a guess, made by putting other elements into another crystal's structure, and relaxing or resizing it with learned potentials"}, "ground_state": {"method": "r²SCAN", "program": "our DFT code", "energy_above_hull_meV_per_atom": 44, "magnetic_order": "none"}, "notes_on_the_results": {"notes": ["Charges from +1 to −1 were calculated, in a supercell of 112 atoms whose images lie 11.8 Å apart. There, at one mean-value k-point, away from Γ, VASP relaxed ten defect structures with PBEsol, and then, with r²SCAN, the best at each charge that the defect held. A relaxation stops, often at its first step in the second functional, once it is predicted to gain under 4 meV more in the first or 8 meV in the second, and that gain is counted. One that runs out of steps may have up to 50 meV left. The size correction (after Kumagai and Oba) uses a static permittivity of 10.6 to 15.6 by axis. Of three sites it is on the one that is lowest at a charge of −1, by 0.09 and 0.19 eV in PBEsol. Its other charges were started only there, and on another site its levels may differ.", "Aligned by the mean electrostatic potential, HSE06's valence-band top lies 0.26 eV below r²SCAN's, and its conduction-band bottom 0.31 eV above r²SCAN's, whose gap is 0.89 eV with the supercell's settings. Unless it is said below, a deep level stays put while those edges move, so its depth changes by that edge's shift.", "The level (0/−1) is shallow: no deeper state of its hole was found by a search that began in PBEsol, and a hydrogen-like model with a calculated band mass of 0.53 free-electron masses binds it by roughly 0.041 eV.", "At a charge of −1, it has 3 Nb at 2.13 Å and 1 O at 2.64 Å, where O had 3 Nb at 2.15 Å and 1 O at 2.61 Å.", "These energies put the crystal 44 meV per atom above its competing phases of other formulas, so it is taken as level with them, which narrows the chemical potentials' range or fixes them.", "N₂ and O₂ are taken as no richer than at 1000 K and 1 bar, and all else is at 0 K. With the Fermi level less than 0.11 eV below the conduction-band bottom its energy is below zero, so it would form until it had pushed the Fermi level back.", "The remaining notes are on the crystal's structure and ground state.", "At its size, the gap in r²SCAN is typically 20 to 40% too narrow, by our tests, and can be under half the real one."]}, "run_times": {"this_property": ["Our DFT code, r²SCAN single point (28 atoms, 24 k-points): 14 s on 4 vCPUs (Intel Xeon).", "Our DFT code, HSE06 single point with band energies (28 atoms, 36 k-points, bands at 1 k-point): 2.5 min on 32 vCPUs (Intel Xeon).", "Our DFT code, HSE06 single point (28 atoms, 36 k-points): 2.1 min on 32 vCPUs (Intel Xeon).", "Our DFT code, r²SCAN single point with band energies (28 atoms, 64 k-points, bands at 4 k-points): 37 s on 4 vCPUs (Intel Xeon).", "Our DFT code, r²SCAN DFPT Γ-point phonons, permittivity and Born charges with their ground state (28 atoms, 60 k-points, further k-points of its own for the field's response): 2.8 min on 16 vCPUs (AMD EPYC).", "pydefect, finite-size charge corrections, 9 runs: 2 to 3 s each on 4 vCPUs (AMD EPYC), summing to 23 s.", "Its runs, timed or not, include those on the perfect crystal, and any on an element, but not those behind its hull of competing phases."]}}